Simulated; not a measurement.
{"series": "Wet etching of GeH(GeH₃)(OH)–H, with 3 further water molecules", "what_changes": "the etchant", "about": "These values are gathered from the members' own records, and the series may have further members that aren't given here. A pair of members is compared in the methods that have both. The methods disagree on it if two put it in opposite orders, each by more than any stated margin, and it's otherwise too close to tell if one is within that margin. Signs are counted likewise. A percentage is null where the mean size is within the margin. Agreement between methods doesn't show that they're right.", "quantities": [{"quantity": "the free-energy barrier at 25 °C, in kJ/mol, as the largest rise from the separate reactants, their complex or an intermediate", "methods_and_checks": ["Each cluster is a free molecule, whose name gives the bond that breaks after a dash, or as atoms 1 and 2 of its SMILES, and one step's rate isn't a film's etch rate. The functionals' values are def2-TZVPD single points by PySCF 2.15.1, in SMD water unless another continuum is named, on B3LYP-D4's structures, which a learned potential proposed, and with B3LYP-D4's vibrations. Any CCSD(T) is Psi4 1.11's DLPNO, with MP2's correction to the basis limit and ωB97M-V's solvation. The separate reactants are the cluster alone, and the etchant with its waters, each at 1 mol/L but for water, which is pure. Every method's barrier is along the path whose top is the lowest found by ωB97M-V, though it may start from a minimum beside that path, and every method's highest free energy is on that same path, which needn't be the lowest by the other methods. These calculations missed their check against measurements. ωB97M-V's barriers are 13 kJ/mol (17%) off on average for molecules in water, and order 49 of 53 clearly different pairs rightly, but its differences are about as far off as the measured ones are large. Against films' etch rates it's 27 kJ/mol (30%) off for Si, Ge and their compounds, and 44 (54%) too low for metals' oxides. It orders only 24 of 35 clear pairs of films rightly, and wrongly makes nitride faster than silica in dilute HF, and Ge slower than Si in H₂O₂.", {"for": ["OH⁻"], "about": "Water's own path also runs in such a bath, so a barrier above water's doesn't mean that this etchant slows the step."}, {"for": ["H₂O₂, as an oxidant", "HO₂⁻, as an oxidant", "peracetic acid, as an oxidant"], "about": "In our oxidations by peroxides, ωB97M-V is on average 14 kJ/mol (about 12% of the barrier) above CCSD(T) at 100 highest saddles whose O–O is over 1.7 Å, by up to 49, but on average level with it at 292 shorter ones. So a barrier with a long O–O is probably too high, and its choice between two mechanisms with unlike O–O lengths is unreliable."}, {"for": ["H₂O₂, as an oxidant", "HO₂⁻, as an oxidant", "peracetic acid, as an oxidant"], "about": "The products' complex is the lowest oxidised form that was found, which may lie further steps beyond the last saddle."}], "members": [{"member": "water", "note": "Direct.", "ωB97M-V": 163.2, "PBE0-D3(BJ)": 150.5, "r²SCAN-D4": 137.0, "LC-ωPBE-D3(BJ)": 163.3, "ωB97M-V in C-PCM": 174.2}, {"member": "OH⁻", "note": "Associative.", "ωB97M-V": 105.7, "PBE0-D3(BJ)": 109.7, "r²SCAN-D4": 104.5, "LC-ωPBE-D3(BJ)": 115.9, "ωB97M-V in C-PCM": 100.4}, {"member": "HF", "note": "Direct.", "ωB97M-V": 124.6, "PBE0-D3(BJ)": 116.6, "r²SCAN-D4": 103.3, "LC-ωPBE-D3(BJ)": 127.5, "ωB97M-V in C-PCM": 126.0}, {"member": "F⁻", "note": "Associative. Its record lists a doubt.", "ωB97M-V": 145.8, "PBE0-D3(BJ)": 144.0, "r²SCAN-D4": 135.6, "LC-ωPBE-D3(BJ)": 156.3, "ωB97M-V in C-PCM": 140.7}, {"member": "HF₂⁻", "note": "Direct.", "ωB97M-V": 127.3, "PBE0-D3(BJ)": 122.1, "r²SCAN-D4": 105.7, "LC-ωPBE-D3(BJ)": 136.1, "ωB97M-V in C-PCM": 123.4}, {"member": "H₂O₂, as an oxidant", "note": "Oxidation in several steps.", "ωB97M-V": 154.9, "LC-ωPBE-D3(BJ)": 176.1, "ωB97M-V in C-PCM": 160.7}, {"member": "HO₂⁻, as an oxidant", "note": "Oxidation in several steps.", "ωB97M-V": 125.5, "PBE0-D3(BJ)": 112.1, "r²SCAN-D4": 79.9, "LC-ωPBE-D3(BJ)": 152.1, "ωB97M-V in C-PCM": 121.9}, {"member": "peracetic acid, as an oxidant", "note": "Oxidation in one step. Its record lists a doubt.", "ωB97M-V": 124.2, "PBE0-D3(BJ)": 93.1, "r²SCAN-D4": 59.1, "LC-ωPBE-D3(BJ)": 143.9, "ωB97M-V in C-PCM": 131.1}]}, {"quantity": "the path's highest free energy above the separate reactants at 25 °C, in kJ/mol", "methods_and_checks": ["Each cluster is a free molecule, whose name gives the bond that breaks after a dash, or as atoms 1 and 2 of its SMILES, and one step's rate isn't a film's etch rate. The functionals' values are def2-TZVPD single points by PySCF 2.15.1, in SMD water unless another continuum is named, on B3LYP-D4's structures, which a learned potential proposed, and with B3LYP-D4's vibrations. Any CCSD(T) is Psi4 1.11's DLPNO, with MP2's correction to the basis limit and ωB97M-V's solvation. The separate reactants are the cluster alone, and the etchant with its waters, each at 1 mol/L but for water, which is pure. Every method's barrier is along the path whose top is the lowest found by ωB97M-V, though it may start from a minimum beside that path, and every method's highest free energy is on that same path, which needn't be the lowest by the other methods. These calculations missed their check against measurements. ωB97M-V's barriers are 13 kJ/mol (17%) off on average for molecules in water, and order 49 of 53 clearly different pairs rightly, but its differences are about as far off as the measured ones are large. Against films' etch rates it's 27 kJ/mol (30%) off for Si, Ge and their compounds, and 44 (54%) too low for metals' oxides. It orders only 24 of 35 clear pairs of films rightly, and wrongly makes nitride faster than silica in dilute HF, and Ge slower than Si in H₂O₂.", {"for": ["OH⁻"], "about": "Water's own path also runs in such a bath, so a barrier above water's doesn't mean that this etchant slows the step."}, {"for": ["H₂O₂, as an oxidant", "HO₂⁻, as an oxidant", "peracetic acid, as an oxidant"], "about": "In our oxidations by peroxides, ωB97M-V is on average 14 kJ/mol (about 12% of the barrier) above CCSD(T) at 100 highest saddles whose O–O is over 1.7 Å, by up to 49, but on average level with it at 292 shorter ones. So a barrier with a long O–O is probably too high, and its choice between two mechanisms with unlike O–O lengths is unreliable."}, {"for": ["H₂O₂, as an oxidant", "HO₂⁻, as an oxidant", "peracetic acid, as an oxidant"], "about": "The products' complex is the lowest oxidised form that was found, which may lie further steps beyond the last saddle."}], "members": [{"member": "water", "ωB97M-V": 163.2, "PBE0-D3(BJ)": 150.5, "r²SCAN-D4": 137.0, "LC-ωPBE-D3(BJ)": 163.3, "ωB97M-V in C-PCM": 174.2}, {"member": "OH⁻", "ωB97M-V": 105.7, "PBE0-D3(BJ)": 109.7, "r²SCAN-D4": 104.5, "LC-ωPBE-D3(BJ)": 115.9, "ωB97M-V in C-PCM": 100.4}, {"member": "HF", "ωB97M-V": 124.6, "PBE0-D3(BJ)": 116.6, "r²SCAN-D4": 103.3, "LC-ωPBE-D3(BJ)": 127.5, "ωB97M-V in C-PCM": 126.0}, {"member": "F⁻", "ωB97M-V": 145.8, "PBE0-D3(BJ)": 144.0, "r²SCAN-D4": 135.6, "LC-ωPBE-D3(BJ)": 156.3, "ωB97M-V in C-PCM": 140.7}, {"member": "HF₂⁻", "ωB97M-V": 127.3, "PBE0-D3(BJ)": 122.1, "r²SCAN-D4": 105.7, "LC-ωPBE-D3(BJ)": 136.1, "ωB97M-V in C-PCM": 123.4}, {"member": "H₂O₂, as an oxidant", "ωB97M-V": 154.9, "LC-ωPBE-D3(BJ)": 176.1, "ωB97M-V in C-PCM": 160.7}, {"member": "HO₂⁻, as an oxidant", "ωB97M-V": 125.5, "PBE0-D3(BJ)": 112.1, "r²SCAN-D4": 79.9, "LC-ωPBE-D3(BJ)": 152.1, "ωB97M-V in C-PCM": 121.9}, {"member": "peracetic acid, as an oxidant", "ωB97M-V": 124.2, "PBE0-D3(BJ)": 93.1, "r²SCAN-D4": 59.1, "LC-ωPBE-D3(BJ)": 143.9, "ωB97M-V in C-PCM": 131.1}]}, {"quantity": "the free energy of the whole reaction with the neutral reagent, between separate molecules with no explicit water at 25 °C, in kJ/mol", "methods_and_checks": ["Each cluster is a free molecule, whose name gives the bond that breaks after a dash, or as atoms 1 and 2 of its SMILES, and one step's rate isn't a film's etch rate. The functionals' values are def2-TZVPD single points by PySCF 2.15.1, in SMD water unless another continuum is named, on B3LYP-D4's structures, which a learned potential proposed, and with B3LYP-D4's vibrations. Any CCSD(T) is Psi4 1.11's DLPNO, with MP2's correction to the basis limit and ωB97M-V's solvation. The separate reactants are the cluster alone, and the etchant with its waters, each at 1 mol/L but for water, which is pure.", "Against eight measured equilibria, ωB97M-V's net reactions are 28 kJ/mol (109%) too favourable for the four in which HF replaces a borate's OH, and 6 (47%) off on average for the rest.", {"for": ["HF"], "about": "Against the NBS tables (Wagman et al., J. Phys. Chem. Ref. Data 11, Suppl. 2, 1982), ωB97M-V in SMD hydrates a lone HF 14 kJ/mol (43%) too weakly, and a water 4 kJ/mol (16%) too strongly, which by itself makes the side with HF too high."}], "members": [{"member": "water", "ωB97M-V": -20.8, "PBE0-D3(BJ)": -15.1, "r²SCAN-D4": -26.6, "LC-ωPBE-D3(BJ)": -16.9, "CCSD(T)": -18.1, "ωB97M-V in C-PCM": -23.1}, {"member": "HF", "ωB97M-V": -52.5, "PBE0-D3(BJ)": -44.2, "r²SCAN-D4": -58.4, "LC-ωPBE-D3(BJ)": -47.7, "CCSD(T)": -45.3, "ωB97M-V in C-PCM": -51.4}, {"member": "H₂O₂, as an oxidant", "ωB97M-V": -378.3, "PBE0-D3(BJ)": -373.4, "r²SCAN-D4": -375.7, "LC-ωPBE-D3(BJ)": -378.9, "CCSD(T)": -388.4, "ωB97M-V in C-PCM": -370.7}, {"member": "peracetic acid, as an oxidant", "ωB97M-V": -381.7, "PBE0-D3(BJ)": -374.4, "r²SCAN-D4": -369.6, "LC-ωPBE-D3(BJ)": -383.3, "CCSD(T)": -389.1, "ωB97M-V in C-PCM": -372.1}], "agreement": {"margin": 4.0, "all methods": {"on_each_member's_sign": {"agree": 4, "disagree": 0}, "on_each_pair's_order": {"agree": 5, "disagree": 1}}, "PBE0-D3(BJ) against ωB97M-V": {"on_each_member's_sign": {"agree": 4, "disagree": 0}, "on_each_pair's_order": {"agree": 5, "disagree": 0, "too_close_to_tell": 1}, "mean_difference": 6.55, "mean_absolute_difference_as_percent_of_the_mean_size": 3.1, "mean_absolute_difference_in_changes_between_members_as_percent_of_their_mean_size": 0.8}, "r²SCAN-D4 against ωB97M-V": {"on_each_member's_sign": {"agree": 4, "disagree": 0}, "on_each_pair's_order": {"agree": 5, "disagree": 0, "too_close_to_tell": 1}, "mean_difference": 0.75, "mean_absolute_difference_as_percent_of_the_mean_size": 3.2, "mean_absolute_difference_in_changes_between_members_as_percent_of_their_mean_size": 4.4}, "LC-ωPBE-D3(BJ) against ωB97M-V": {"on_each_member's_sign": {"agree": 4, "disagree": 0}, "on_each_pair's_order": {"agree": 5, "disagree": 0, "too_close_to_tell": 1}, "mean_difference": 1.63, "mean_absolute_difference_as_percent_of_the_mean_size": 1.3, "mean_absolute_difference_in_changes_between_members_as_percent_of_their_mean_size": 1.7}, "CCSD(T) against ωB97M-V": {"on_each_member's_sign": {"agree": 4, "disagree": 0}, "on_each_pair's_order": {"agree": 5, "disagree": 0, "too_close_to_tell": 1}, "mean_difference": -1.9, "mean_absolute_difference_as_percent_of_the_mean_size": 3.3, "mean_absolute_difference_in_changes_between_members_as_percent_of_their_mean_size": 4.4}, "ωB97M-V in C-PCM against ωB97M-V": {"on_each_member's_sign": {"agree": 4, "disagree": 0}, "on_each_pair's_order": {"agree": 5, "disagree": 0, "too_close_to_tell": 1}, "mean_difference": 4.0, "mean_absolute_difference_as_percent_of_the_mean_size": 2.5, "mean_absolute_difference_in_changes_between_members_as_percent_of_their_mean_size": 3.0}}}]}